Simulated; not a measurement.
{"formula": "LiTl3Np2Se6", "space_group": "C2/m", "property": "a calculation that gave no result", "of": {"calculation": "the phonons' Boltzmann equation", "settings": {"functional": "r2SCAN", "temperature": 300, "grain": 100}}, "method": {"name": "the phonons' Boltzmann equation, for the crystal as relaxed in r²SCAN+rVV10", "program": "dft"}, "notes": ["The remaining notes are on the crystal's structure and ground state.", "A partly filled 5f shell has several states in r²SCAN, and a calculation can end in one that is up to 0.1 eV per atom above the lowest, with another gap and another ranking of the magnetic orders.", "The ground state's moments on neptunium are the spins alone, without the orbital moments that spin–orbit coupling brings. The real moments on neptunium, and their order, may be quite different, or they may vanish.", "r²SCAN puts the filled 5f levels of neptunium too high and the empty ones too low, which can close a gap, and then makes its magnetic order unreliable.", "r²SCAN+rVV10 can give a metal moments that are too large, or that the real one lacks, and can choose the wrong order."], "caution": "The crystal's structure or ground state is in some doubt; see the notes after the results.", "structure": {"cell": {"a": 7.135, "b": 12.333, "c": 8.028, "beta": 106.88}, "sites": [["Li", "2a", 0, 0, 0], ["Tl", "2d", 0, 0.5, 0.5], ["Tl", "4h", 0, 0.1607, 0.5], ["Np", "4g", 0, 0.3326, 0], ["Se", "4i", 0.2759, 0, 0.8003], ["Se", "8j", 0.2427, 0.1735, 0.2094]], "relaxed_in": "r²SCAN+rVV10", "starting_structure": "a calculated one from the Alexandria database"}, "ground_state": {"method": "r²SCAN+rVV10", "program": "dft", "energy_above_hull_meV_per_atom": 25, "magnetic_order": "ferromagnetic", "kind_of_order_is_decided_in_this_method": false}, "notes_on_the_results": {"notes": ["The conductivity isn't settled, since in 1 of the first 2 pairs of displaced supercells the electrons settled with other magnetic moments than the crystal's at rest. The supercells have other k-points and another smearing than the ground state, which can change a metal's moments too.", "The remaining notes are on the crystal's structure and ground state.", "The magnetic order is undecided, since the states that were compared may fill their orbitals differently.", "The ground state's bands, in r²SCAN+rVV10, touch or overlap only slightly, and that functional can close a real gap.", "Spin–orbit coupling takes the ground state's density of states at the Fermi level from 0.15 to 0.22 per eV per atom."]}, "run_times": {"this_calculation": ["Drawing of randomly displaced supercells: 1 s on 4 vCPUs (AMD EPYC).", "r²SCAN+rVV10 single point, with its SCF unconverged, 2 runs (60 atoms, 12 k-points, spin-polarised): 50 min each on 16 vCPUs (Intel Xeon).", "r²SCAN+rVV10 single point, 2 runs (60 atoms, 12 k-points, spin-polarised): 73 min to 2.3 h each on 32 vCPUs (Intel Xeon).", "r²SCAN+rVV10 single point, 2 runs (36 atoms, 12 k-points, spin-polarised): 35 to 40 min each on 16 vCPUs (Intel Xeon).", "Together these used 159 vCPU-hours."]}}